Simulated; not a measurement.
{"formula": "Li2InGaS4", "space_group": "I-4", "property": "relaxed structure and formation energy", "method": {"name": "r²SCAN", "program": "dft", "known_error": "On compounds other than oxides and halides in our tests, it missed measured formation enthalpies by 0.06 eV per atom and volumes by 1.6% on average. Its competing phases and elements may have used any of our builds. Put on one zero, their energies agreed within 0.13 meV per atom in nine of ten, but about one magnetic run in fifty ended in another state."}, "notes": ["A learned potential took the relaxation's first steps, and DFT finished it. No distortion of lower symmetry was looked for, except any that an order of spins or orbitals brings, so the crystal may be unstable against one.", "The hull is built from a list of measured and predicted phases of these elements, in the same method. Most of those were relaxed by a learned potential and then loosely by DFT, which in a few left the potential's cell as it was.", "A label such as Li1 counts that element's sites, in the structure's order.", "The formation energy is relative to bcc Li, tetragonal In, α-Ga and orthorhombic S₈.", "Our list of phases has no other structure of this formula, so none was compared.", "The gap in r²SCAN is typically 20 to 30% too narrow, by our tests."], "structure": {"cell": {"a": 5.64, "c": 10.759}, "sites": [["Li", "2a", 0, 0, 0], ["Li", "2c", 0, 0.5, 0.25], ["In", "2b", 0, 0, 0.5], ["Ga", "2d", 0, 0.5, 0.75], ["S", "8g", 0.2332, 0.2583, 0.8688]], "relaxed_in": "r²SCAN", "before_relaxation": {"source": "a calculated one from the Open Quantum Materials Database", "space_group": "I-4", "cell": {"a": 5.656, "c": 10.844}, "sites": [["Li", "2a", 0, 0, 0], ["Li", "2c", 0, 0.5, 0.25], ["In", "2b", 0, 0, 0.5], ["Ga", "2d", 0, 0.5, 0.75], ["S", "8g", 0.2336, 0.2567, 0.8689]]}}, "values": {"formation_energy_eV_per_atom": -1.162, "energy_above_hull_meV_per_atom": 2, "cohesive_energy_eV_per_atom": 3.69, "band_gap_eV": 3.1, "gap_is_direct": true, "least_direct_gap_eV": 3.1, "density_g_per_cm3": 3.17, "volume_Å3_per_atom": 21.39, "magnetic_order": "none", "dimensions_of_bonding": 3, "is_polar": false, "nearest_neighbours_Å": {"Ga–S": 2.29, "Li–S": 2.42, "In–S": 2.47}, "neighbours": {"Li1": "4 S at 2.42 Å [LiS₄ tetrahedron]", "Li2": "4 S at 2.45 Å [LiS₄ tetrahedron, angles 106 to 117°]", "In": "4 S at 2.47 Å [InS₄ tetrahedron]", "Ga": "4 S at 2.29 Å [GaS₄ tetrahedron]", "S": "1 Ga at 2.29 Å, 2 Li at 2.42 and 2.45 Å and 1 In at 2.47 Å"}, "shortest_distances_of_other_pairs_Å": {"Li–Li": 3.9, "Li–In": 3.9, "Li–Ga": 3.9, "In–Ga": 3.9}, "lowest_mixture_of_other_formulas": [{"formula": "LiGaS2", "space_group": "Pna2_1", "share_of_atoms": 0.5, "formation_energy_eV_per_atom": -1.193, "structure_is_from": "the Materials Project"}, {"formula": "LiInS2", "space_group": "Pna2_1", "share_of_atoms": 0.5, "formation_energy_eV_per_atom": -1.134, "structure_is_from": "the Materials Project"}], "energy_above_that_mixture_meV_per_atom": 2}, "notes_on_the_results": {"notes": ["Through its 4 S, each Li shares corners with 4 Li (Li–S–Li 106°), 4 In and 4 Ga. Through its 4 S, In shares corners with 8 Li and 4 Ga. Through its 4 S, Ga shares corners with 8 Li and 4 In.", "No moments survive from a start with parallel spins.", "The band gap is direct, at Γ."]}, "run_times": {"relaxation_and_ground_state": ["The learned potential PET-MAD, first guess at the structure, which DFT may not use (8 atoms): 11 s on 4 vCPUs (Intel Xeon).", "r²SCAN single point, 2 runs (8 atoms): 12 s (4×4×4 k-mesh, spin-polarised) and 13 s (245 k-points) on 4 vCPUs (Intel Xeon).", "r²SCAN relaxation (8 atoms, 4×4×4 k-mesh, 4 steps): 9 s on 4 vCPUs (AMD EPYC).", "r²SCAN single point with band energies, 2 runs (8 atoms, 4×4×4 k-mesh): 7 s (bands at 3 k-points) and 9 s (bands at 49 k-points) on 4 vCPUs (AMD EPYC).", "Together these used 4.1 vCPU-minutes."]}}